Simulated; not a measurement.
{"material": "amorphous AlLuO₃ on Si", "family": "amorphous insulators on silicon, germanium and other cubic channels", "design": {"channel": "Si", "host": "Al", "guest": "Lu", "share": 0.5, "nitrogen": 0}, "what": "one cell of amorphous AlLuO₃", "formula": "Al22Lu22O66", "method": "Quenched from the melt with the learned potential PET-MAD, which also gave the vibrations, and relaxed with its cell in r²SCAN (our DFT code). The gap with vibrations is from one snapshot, so its difference from the gap at rest is noisy. A gap is at Γ. It passes over one filled level for every 20 anions, and up to as many empty ones that are spread over fewer than ten atoms. The optical permittivity is from r²SCAN in VASP.", "check_against_measurements": {"summary": "This method failed its check, against internal photoemission from one group on 12 channels and photoemission from seven groups on silicon. Between channels, a change in the insulator's conduction edge over the channel's valence edge was 0.68 eV off (root mean square), where 0.5 was allowed and predicting no change gives 0.70. A change of insulator was 0.69 eV off for electrons, against 0.64, and 0.87 for holes, against 0.92. Without silica, both were about twice as far off as predicting no change. Against internal photoemission, the conduction edges of insulators other than silica lay 0.5 eV too low on silicon, on average, and 0.5 eV too high on germanium. Barriers for holes were 0.7 eV too high on average, and Al₂O₃'s and HfO₂'s on silicon 0.9 to 2.3 eV too high. Nine of the alloy channels weren't compared, SiGe among them. The channel's gap, which the barrier for electrons subtracts, is unchecked, as are the density, the permittivity and the bonds.", "properties": {}}, "caveats": ["By our own rule, a cell is partly crystallised if its cations' strongest Bragg peak is over half a perfect crystal's. Glassy ones have 0.15 to 0.4 of it, and some lie between.", "The hybrid's gaps of these glasses can miss those of real films by about 2 eV either way. Silica's is 9.9 eV against a measured 8.9 (Afanas'ev and Stesmans, 2000)."], "quench_ps": 14.4, "partly_crystallised": false, "density_g_cm3": 6.832, "optical_permittivity_zz": 3.331, "gap_ev": {"r2scan": 4.308, "hse06": 5.403, "dielectric_dependent_pbe0": 6.629, "dielectric_dependent_pbe0_with_vibrations": 6.614}, "cations": {"Al": {"anions_around": 4.5, "median_bond_angstrom": 1.796}, "Lu": {"anions_around": 6.773, "median_bond_angstrom": 2.259}}, "largest_force_left_ev_angstrom": 0.037, "structure_from_learned_potential": {"lattice_angstrom": [[11.06, 0.0, 0.0], [0.0, 11.06, 0.0], [0.0, 0.0, 11.06]], "sites_fractional": [["Al", 0.6074, 0.3378, 0.671], ["O", 0.6016, 0.813, 0.4525], ["O", 0.4631, 0.0962, 0.7515], ["Lu", 0.3673, 0.9975, 0.505], ["O", 0.4755, 0.2874, 0.6037], ["Lu", 0.8789, 0.9837, 0.3826], ["O", 0.2215, 0.1085, 0.783], ["O", 0.0877, 0.6466, 0.5273], ["Lu", 0.7341, 0.4162, 0.3883], ["O", 0.766, 0.7048, 0.8494], ["O", 0.2678, 0.4346, 0.5085], ["O", 0.6325, 0.7183, 0.1], ["O", 0.9448, 0.4226, 0.3193], ["Lu", 0.2286, 0.5723, 0.6539], ["O", 0.3402, 0.872, 0.3596], ["Al", 0.1568, 0.71, 0.1859], ["Lu", 0.9951, 0.7, 0.8976], ["Lu", 0.6305, 0.8253, 0.2636], ["Lu", 0.0275, 0.0705, 0.7979], ["O", 0.9706, 0.8773, 0.8056], ["Lu", 0.5133, 0.5696, 0.1453], ["O", 0.5302, 0.075, 0.4842], ["O", 0.6461, 0.8928, 0.7017], ["Lu", 0.7821, 0.5549, 0.719], ["O", 0.0261, 0.6345, 0.2589], ["Al", 0.1032, 0.1155, 0.4983], ["O", 0.8253, 0.3851, 0.842], ["Al", 0.8138, 0.2235, 0.811], ["O", 0.3886, 0.6792, 0.5439], ["Lu", 0.9089, 0.6596, 0.4116], ["O", 0.6488, 0.2365, 0.7989], ["O", 0.6127, 0.2372, 0.0737], ["Lu", 0.7763, 0.9075, 0.8489], ["Al", 0.5015, 0.9161, 0.9972], ["Lu", 0.1394, 0.5008, 0.3778], ["O", 0.9195, 0.0103, 0.1753], ["Al", 0.9981, 0.2188, 0.0457], ["Al", 0.303, 0.3907, 0.1127], ["O", 0.2482, 0.645, 0.3099], ["O", 0.3494, 0.8985, 0.6715], ["O", 0.8492, 0.5611, 0.0408], ["O", 0.7341, 0.2742, 0.5828], ["Al", 0.3425, 0.0047, 0.7899], ["O", 0.0593, 0.1947, 0.2031], ["O", 0.4857, 0.9163, 0.1542], ["Lu", 0.7555, 0.1024, 0.1119], ["Al", 0.7524, 0.6817, 0.0075], ["O", 0.9721, 0.5544, 0.7826], ["O", 0.8776, 0.8116, 0.5387], ["O", 0.8641, 0.4648, 0.5505], ["Al", 0.3632, 0.7142, 0.3911], ["Al", 0.9448, 0.2624, 0.2973], ["O", 0.3898, 0.5968, 0.7855], ["Al", 0.4877, 0.4863, 0.8502], ["O", 0.5918, 0.5094, 0.9707], ["O", 0.3727, 0.0221, 0.955], ["Al", 0.8983, 0.3088, 0.578], ["O", 0.249, 0.0314, 0.1758], ["O", 0.6837, 0.0124, 0.2683], ["O", 0.6572, 0.4404, 0.2003], ["O", 0.1012, 0.099, 0.9941], ["Lu", 0.4934, 0.1957, 0.9185], ["Al", 0.598, 0.6402, 0.459], ["O", 0.4981, 0.6661, 0.3177], ["O", 0.2561, 0.1545, 0.5192], ["O", 0.4237, 0.3867, 0.2238], ["Lu", 0.2964, 0.2712, 0.693], ["O", 0.5882, 0.2543, 0.3449], ["Lu", 0.2928, 0.6829, 0.9398], ["Al", 0.0159, 0.401, 0.8147], ["O", 0.9613, 0.2614, 0.7228], ["O", 0.6043, 0.4786, 0.7355], ["O", 0.7422, 0.0087, 0.507], ["O", 0.6423, 0.993, 0.9726], ["O", 0.1628, 0.7198, 0.7849], ["Al", 0.9265, 0.8495, 0.1618], ["O", 0.8604, 0.8074, 0.0267], ["Al", 0.3367, 0.9006, 0.2016], ["Al", 0.6591, 0.1132, 0.393], ["O", 0.8767, 0.1542, 0.9484], ["Al", 0.0879, 0.0299, 0.2113], ["O", 0.1774, 0.4228, 0.202], ["Al", 0.2547, 0.1079, 0.0343], ["O", 0.4183, 0.3447, 0.8336], ["O", 0.7338, 0.6092, 0.3729], ["O", 0.3565, 0.5196, 0.0301], ["O", 0.8124, 0.1838, 0.3453], ["Lu", 0.0061, 0.4833, 0.1286], ["O", 0.6665, 0.6784, 0.6086], ["O", 0.815, 0.0718, 0.7478], ["Lu", 0.7441, 0.3998, 0.0184], ["O", 0.0825, 0.8572, 0.1846], ["O", 0.8413, 0.8136, 0.2905], ["O", 0.0714, 0.022, 0.3728], ["O", 0.0415, 0.3563, 0.9699], ["Lu", 0.6342, 0.0844, 0.6563], ["O", 0.4526, 0.8064, 0.8943], ["O", 0.1133, 0.6396, 0.0385], ["Al", 0.5622, 0.3127, 0.2028], ["O", 0.1641, 0.4067, 0.7418], ["O", 0.87, 0.2903, 0.1347], ["Al", 0.7154, 0.8405, 0.5624], ["O", 0.0026, 0.2409, 0.473], ["O", 0.2932, 0.775, 0.1156], ["O", 0.569, 0.4788, 0.4712], ["Lu", 0.0525, 0.8182, 0.6356], ["O", 0.3267, 0.2473, 0.0439], ["Lu", 0.4295, 0.3592, 0.4371], ["Lu", 0.4883, 0.7513, 0.7015], ["O", 0.0631, 0.0095, 0.6117]]}, "structure_after_r2scan": {"lattice_angstrom": [[11.03, 0.365, -0.083], [0.365, 10.925, 0.118], [-0.083, 0.118, 11.105]], "sites_fractional": [["Al", 0.6017, 0.3956, 0.6052], ["O", 0.5892, 0.8425, 0.4496], ["O", 0.4625, 0.1065, 0.7544], ["Lu", 0.4055, 0.9547, 0.5002], ["O", 0.4904, 0.2922, 0.6026], ["Lu", 0.8831, 0.9849, 0.3882], ["O", 0.2228, 0.1051, 0.7735], ["O", 0.0876, 0.6458, 0.5304], ["Lu", 0.7351, 0.437, 0.3613], ["O", 0.7707, 0.7124, 0.8458], ["O", 0.2654, 0.4069, 0.5254], ["O", 0.6267, 0.7452, 0.0805], ["O", 0.9338, 0.4213, 0.31], ["Lu", 0.1988, 0.5534, 0.6741], ["O", 0.3252, 0.8589, 0.3589], ["Al", 0.163, 0.695, 0.1909], ["Lu", 0.992, 0.7047, 0.8939], ["Lu", 0.6445, 0.8241, 0.2659], ["Lu", 0.0309, 0.0753, 0.798], ["O", 0.9655, 0.8838, 0.8018], ["Lu", 0.4979, 0.5999, 0.1266], ["O", 0.5179, 0.0975, 0.4618], ["O", 0.6377, 0.9104, 0.6975], ["Lu", 0.7888, 0.5599, 0.7161], ["O", 0.0287, 0.6306, 0.2638], ["Al", 0.1168, 0.1099, 0.4941], ["O", 0.8318, 0.3983, 0.8395], ["Al", 0.8083, 0.236, 0.8075], ["O", 0.4297, 0.6897, 0.5323], ["Lu", 0.9103, 0.6602, 0.4175], ["O", 0.658, 0.2534, 0.8612], ["O", 0.6019, 0.2375, 0.0932], ["Lu", 0.7698, 0.9235, 0.8396], ["Al", 0.516, 0.8897, 0.0094], ["Lu", 0.1425, 0.4822, 0.3837], ["O", 0.9245, 0.0097, 0.1736], ["Al", 0.9954, 0.2134, 0.0446], ["Al", 0.297, 0.3781, 0.122], ["O", 0.2533, 0.622, 0.3182], ["O", 0.3677, 0.891, 0.6802], ["O", 0.8312, 0.5546, 0.0442], ["O", 0.7398, 0.2934, 0.6046], ["Al", 0.3526, 0.0044, 0.7896], ["O", 0.0589, 0.1901, 0.2004], ["O", 0.4843, 0.9134, 0.1633], ["Lu", 0.7546, 0.1015, 0.1003], ["Al", 0.7549, 0.6919, 0.0038], ["O", 0.983, 0.557, 0.7747], ["O", 0.8742, 0.8203, 0.5376], ["O", 0.8712, 0.4756, 0.5436], ["Al", 0.3648, 0.7002, 0.3867], ["Al", 0.9422, 0.2581, 0.2918], ["O", 0.3741, 0.5893, 0.7803], ["Al", 0.4873, 0.4762, 0.8371], ["O", 0.5752, 0.5215, 0.9599], ["O", 0.3769, 0.0092, 0.9535], ["Al", 0.904, 0.3141, 0.5745], ["O", 0.2482, 0.0229, 0.1728], ["O", 0.69, 0.0179, 0.2648], ["O", 0.6302, 0.4561, 0.1921], ["O", 0.1064, 0.0966, 0.9866], ["Lu", 0.4954, 0.1881, 0.9327], ["Al", 0.5897, 0.6562, 0.464], ["O", 0.5027, 0.6739, 0.3093], ["O", 0.2751, 0.1331, 0.5023], ["O", 0.4012, 0.35, 0.2466], ["Lu", 0.3063, 0.2667, 0.6992], ["O", 0.6043, 0.2745, 0.3557], ["Lu", 0.2881, 0.6767, 0.938], ["Al", 0.0091, 0.3954, 0.8217], ["O", 0.9618, 0.2618, 0.7228], ["O", 0.5999, 0.4962, 0.7252], ["O", 0.7344, 0.022, 0.5073], ["O", 0.6385, 0.9893, 0.9751], ["O", 0.1569, 0.7207, 0.787], ["Al", 0.9361, 0.8466, 0.1638], ["O", 0.8662, 0.8053, 0.0305], ["Al", 0.3372, 0.8878, 0.2025], ["Al", 0.6629, 0.1201, 0.3855], ["O", 0.884, 0.1519, 0.9407], ["Al", 0.0907, 0.0231, 0.214], ["O", 0.1687, 0.4128, 0.2078], ["Al", 0.2584, 0.0999, 0.032], ["O", 0.4144, 0.342, 0.8363], ["O", 0.727, 0.6353, 0.3662], ["O", 0.3463, 0.5108, 0.0462], ["O", 0.8227, 0.183, 0.3589], ["Lu", 0.9985, 0.4849, 0.1286], ["O", 0.6746, 0.6943, 0.6038], ["O", 0.8012, 0.087, 0.7419], ["Lu", 0.7241, 0.3936, 0.0066], ["O", 0.0932, 0.8496, 0.1886], ["O", 0.8511, 0.8175, 0.2918], ["O", 0.0732, 0.0176, 0.3739], ["O", 0.0357, 0.356, 0.9777], ["Lu", 0.6251, 0.1216, 0.6504], ["O", 0.455, 0.7832, 0.9079], ["O", 0.1101, 0.6416, 0.0408], ["Al", 0.5523, 0.3226, 0.2137], ["O", 0.1594, 0.389, 0.7576], ["O", 0.8571, 0.2812, 0.1324], ["Al", 0.7082, 0.858, 0.5617], ["O", 0.0178, 0.2481, 0.4736], ["O", 0.3079, 0.7519, 0.1244], ["O", 0.5909, 0.4903, 0.4792], ["Lu", 0.0492, 0.8235, 0.6348], ["O", 0.3233, 0.2394, 0.0434], ["Lu", 0.4022, 0.2718, 0.4336], ["Lu", 0.4987, 0.7347, 0.7159], ["O", 0.0655, 0.012, 0.609]]}, "run_times": ["r²SCAN and HSE06 on the channel's crystal in our DFT code (8 atoms): 26 s on 16 vCPUs (Intel Xeon).", "melt, quench and vibrations of the glass with PET-MAD, 6 runs (110 atoms): 2,992 to 3,443 s each on 4 vCPUs (AMD EPYC).", "r²SCAN relaxation of the glass in our DFT code, 6 runs (110 atoms): 153 to 963 s each on 16 vCPUs (AMD EPYC, Intel Xeon).", "levels of the glass in our DFT code, once with HSE06 and twice with dielectric-dependent PBE0, 6 runs (110 atoms): 305 to 1,086 s each on 16 vCPUs (AMD EPYC, Intel Xeon).", "melt and quench of the insulator on the channel with PET-MAD, 10 runs (224 atoms): 840 to 2,180 s each on 16 vCPUs (AMD EPYC, Intel Xeon).", "r²SCAN relaxation of the stack in our DFT code, 10 runs (224 atoms): 108 to 184 s each on 16 vCPUs (AMD EPYC, Intel Xeon)."]}